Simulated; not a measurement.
{"formula": "BaSe", "space_group": "Fm-3m", "property": "relaxed structure and ground state", "method": {"name": "vdW-DF-cx", "program": "VASP 6.6.1", "in_general": "The crystal is relaxed with density functional theory in VASP, a plane-wave PAW code, using vdW-DF-cx, a nonlocal van der Waals functional, with spin. DFT starts from a learned potential's guess (PET-MAD or PET-OMat) where that lies near the starting structure, and from the starting structure too where the guess goes far. A few collinear magnetic orders are tried wherever a moment survives, and the relaxation keeps the starting symmetry unless such an order lowers it. All this is at 0 K, for perfectly ordered crystals, without zero-point energy, spin–orbit coupling or a Hubbard U. VASP gives the energies, forces and stresses, and our own optimiser moves the atoms and the cell, with the stress corrected for the finite cutoff."}, "values": {"volume_Å3_per_atom": 35.37, "density_g_per_cm3": 5.08, "formation_energy_eV_per_atom": -2.124, "band_gap_eV": 1.9, "least_direct_gap_eV": 2.1, "magnetic_order": "none"}, "structure": {"cell": {"a": 6.565}, "sites": [["Ba", "4a", 0, 0, 0], ["Se", "4b", 0.5, 0.5, 0.5]], "relaxed_in": "vdW-DF-cx", "starting_structure": "a measured one from the Crystallography Open Database", "before_relaxation": {"space_group": "Fm-3m", "cell": {"a": 6.6}, "sites": [["Ba", "4a", 0, 0, 0], ["Se", "4b", 0.5, 0.5, 0.5]]}}, "measured": ["Measured at an unlisted temperature: a = 6.600 Å (Wyckoff, Crystal Structures, volume 1, 1963; COD 9008601). The relaxed volume is 1.6% smaller."], "notes_on_the_results": {"notes": ["Relaxed BaSe: space group Fm-3m, 2 atoms in the primitive cell, 35.37 Å³ per atom, 5.08 g/cm³", "Neighbours: Ba has 6 Se at 3.28 Å [BaSe₆ octahedron]. Se has 6 Ba at 3.28 Å.", "Formation energy: −2.124 eV per atom, from bcc Ba (space group Im-3m) and trigonal Se (space group P3_121).", "Magnetism: no moments survive from a start with parallel spins.", "Band gap (vdW-DF-cx): 1.90 eV, indirect, from Γ to X. The least direct gap is 2.10 eV, at X."]}, "run_times": {"this_calculation": ["VASP, vdW-DF-cx single point (2 atoms, 4×4×4 k-mesh, spin-polarised, light settings): 45 s on 16 vCPUs (AMD EPYC).", "The learned potential PET-OMat, finite-difference Hessian to precondition DFT's relaxation, 2 runs (2 atoms): 9 to 10 s each on 4 vCPUs (AMD EPYC).", "VASP, vdW-DF-cx relaxation, 2 runs (2 atoms): 38 s (4×4×4 k-mesh, 4 steps) and 70 s (7×7×7 k-mesh, 3 steps) on 16 vCPUs (AMD EPYC).", "VASP, vdW-DF-cx single point with band energies (2 atoms, 5×5×5 k-mesh, bands at 71 k-points): 23 s on 16 vCPUs (AMD EPYC).", "Together these used 48 vCPU-minutes."]}}